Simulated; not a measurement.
{"formula": "SnGe7Te8", "space_group": "R3m", "property": "a calculation that gave no result", "of": {"calculation": "full electron–phonon transport", "settings": {"carriers": "electrons"}}, "method": {"name": "An attempt at the Boltzmann equation with all phonons and electron–phonon matrix elements in PBEsol at the structure given", "program": "ABINIT 10.8.3, and our DFT code for HSE06's bands"}, "caution": "The crystal's structure or ground state is in some doubt; see the notes after the results.", "structure": {"cell": {"a": 8.415, "c": 21.837}, "sites": [["Sn", "3a", 0, 0, 0], ["Ge", "3a", 0, 0, 0.4979], ["Ge", "9b", 0.1672, 0.8328, 0.3267], ["Ge", "9b", 0.1662, 0.8338, 0.8279], ["Te", "3a", 0, 0, 0.2611], ["Te", "3a", 0, 0, 0.7614], ["Te", "9b", 0.1619, 0.8381, 0.5923], ["Te", "9b", 0.1685, 0.8315, 0.0964]], "relaxed_in": "r²SCAN+rVV10", "starting_structure": "an ordered model of a disordered alloy, made by putting other elements into a structure from the Materials Project or the Crystallography Open Database and relaxing it with the learned potential PET-OMat"}, "ground_state": {"method": "r²SCAN+rVV10", "program": "our DFT code", "energy_above_hull_meV_per_atom": 30, "magnetic_order": "none"}, "notes_on_the_results": {"notes": ["It was stopped before it finished.", "The remaining notes are on the crystal's structure and ground state.", "In r²SCAN+rVV10, a gap as narrow as this crystal's is often half the real one, or less."]}, "run_times": {"this_calculation": ["ABINIT, PBEsol search for band valleys with its ground state (16 atoms, bands with spin–orbit coupling): 2.0 h on 32 vCPUs (AMD EPYC).", "ABINIT, PBEsol DFPT electron–phonon coupling with its ground state and iterative Boltzmann mobilities, unfinished (16 atoms, 3×3×3 q-mesh, bands with spin–orbit coupling): 20 h on 60 vCPUs (AMD EPYC)."]}}